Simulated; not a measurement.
{"formula": "C11H16N3O8P", "space_group": "P-1", "property": "Bader charges", "method": {"name": "r²SCAN+rVV10, with Bader's analysis of the density", "program": "our DFT code", "known_error": "In our tests on over 100 crystals, our DFT code's and VASP's mean charges of an element differed by 0.01 e in the median, and by about 0.3 e at most, in perchlorates, where our DFT code's match a calculation with all the electrons."}, "notes": ["Sites are numbered by element in the order of the structure's list, and are given only where an element's atoms differ by 0.05 e or more.", "A Bader charge is not an oxidation state: in a salt it's usually smaller, and in an alloy it also counts how the atoms share the space.", "Our own script averages the atoms' charges, and gives any maximum of the density on a bond between two like atoms of a non-metal or metalloid to those atoms.", "The remaining notes are on the crystal's structure and ground state.", "In a crystal of molecules, the gap in r²SCAN+rVV10 was typically 35 to 45% narrower than by G₀W₀ in our tests."], "values": {"mean_charges_e": {"C": -0.05, "H": 0.13, "P": 2.83, "O": -0.68, "N": 0.33}, "charges_of_unlike_sites_e": {"C1": 0.05, "C2": 0.24, "C3": 0.32, "C4": 1.06, "C5": 0.03, "C6": -0.76, "C7": 0.27, "C8": -0.8, "C9": 0.57, "C10": -0.77, "C11": -0.72, "H1": 0.14, "H2": 0.11, "H3": 0.1, "H4": 0.08, "H5": 0.1, "H6": 0.18, "H7": 0.03, "H8": 0.11, "H9": 0.1, "H10": 0.03, "H11": 0.1, "H12": 0.08, "H13": 0.1, "H14": 0.62, "H15": 0.1, "H16": 0.09, "O1": -0.5, "O2": -0.46, "O3": -0.52, "O4": -0.52, "O5": -1.2, "O6": -0.5, "O7": -1.18, "O8": -0.51}, "mean_basin_volumes_Å3": {"C": 10.0, "H": 5.7, "P": 6.2, "O": 16.0, "N": 7.0}}, "structure": {"cell": {"a": 8.539, "b": 9.567, "c": 9.752, "alpha": 69.07, "beta": 82.94, "gamma": 78.69}, "sites": [["C", "2i", 0.0219, 0.3436, 0.3747], ["C", "2i", 0.0457, 0.5114, 0.7026], ["C", "2i", 0.0507, 0.7331, 0.4903], ["C", "2i", 0.1851, 0.4246, 0.6508], ["C", "2i", 0.1862, 0.6627, 0.4312], ["C", "2i", 0.2438, 0.9336, 0.9529], ["C", "2i", 0.247, 0.5137, 0.5061], ["C", "2i", 0.2721, 0.7204, 0.7974], ["C", "2i", 0.4044, 0.9662, 0.2892], ["C", "2i", 0.4658, 0.2943, 0.0295], ["C", "2i", 0.4676, 0.9535, 0.6906], ["H", "2i", 0.1289, 0.2881, 0.3314], ["H", "2i", 0.1524, 0.0088, 0.8797], ["H", "2i", 0.1795, 0.799, 0.7275], ["H", "2i", 0.1885, 0.8539, 0.0478], ["H", "2i", 0.2172, 0.6419, 0.8932], ["H", "2i", 0.2426, 0.7222, 0.3261], ["H", "2i", 0.303, 0.0475, 0.2342], ["H", "2i", 0.3093, 0.9987, 0.9902], ["H", "2i", 0.3538, 0.6585, 0.7354], ["H", "2i", 0.3584, 0.901, 0.3991], ["H", "2i", 0.3687, 0.0363, 0.6325], ["H", "2i", 0.3886, 0.3619, 0.0887], ["H", "2i", 0.3947, 0.2295, 0.997], ["H", "2i", 0.4434, 0.1971, 0.7517], ["H", "2i", 0.4796, 0.6314, 0.0701], ["H", "2i", 0.4829, 0.1178, 0.3757], ["P", "2i", 0.3797, 0.8297, 0.8556], ["O", "2i", 0.0387, 0.9478, 0.2859], ["O", "2i", 0.048, 0.359, 0.9458], ["O", "2i", 0.1358, 0.0538, 0.532], ["O", "2i", 0.1816, 0.543, 0.1514], ["O", "2i", 0.2394, 0.2916, 0.7218], ["O", "2i", 0.3967, 0.3057, 0.4617], ["O", "2i", 0.4616, 0.8725, 0.204], ["O", "2i", 0.4643, 0.5257, 0.3406], ["N", "2i", 0.0193, 0.1152, 0.5903], ["N", "2i", 0.0336, 0.5629, 0.1577], ["N", "2i", 0.3781, 0.4439, 0.4323]], "relaxed_in": "r²SCAN+rVV10", "starting_structure": "a measured one from the Crystallography Open Database"}, "ground_state": {"method": "r²SCAN+rVV10", "program": "our DFT code", "energy_above_hull_meV_per_atom": 517, "magnetic_order": "none"}, "notes_on_the_results": {"notes": ["The basins leave out 2% of the cell, where the density is under 0.001 electrons per bohr³.", "The remaining notes are on the crystal's structure and ground state.", "Its volume ends 7% smaller than in the measured structure from which it began. The calculation leaves out thermal and zero-point expansion.", "The crystal's relaxation began in space group P1 with 78 atoms in the primitive cell, and ended within 0.03 Å of the higher symmetry of space group P-1."]}, "run_times": {"this_property": ["Our DFT code, r²SCAN+rVV10 single point with Bader charges (78 atoms, 64 k-points): 49 s on 16 vCPUs (AMD EPYC)."]}}